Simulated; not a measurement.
{"formula": "Cs4TlMn3Br12", "space_group": "Im-3m", "property": "magnetic ground state among collinear orders", "method": {"name": "r²SCAN+U+rVV10 (U = 1.7 eV on Mn)", "program": "dft", "known_error": "On oxides and halides with a U in our tests, it told rightly whether a magnet has a net moment or is an antiferromagnet in 158 of 184, missed measured ordered moments by 0.3 μB on average, and gave an order to 10 of 11 that really have none. Its competing phases and elements may have used any of our builds. Put on one zero, their energies agreed within 0.13 meV per atom in nine of ten, but about one magnetic run in fifty ended in another state."}, "notes": ["The moments are spins alone, and a site's is that within a sphere whose radius is about 0.4 of its atom's shortest bond.", "A label such as Br2 counts that element's sites, in the structure's order.", "The values with spin–orbit coupling rest on a further run, with no atom moved and the spins started along c. All the others leave it out.", "In our tests on five chlorides and bromides, the gap in r²SCAN with a U was up to 1.5 eV too narrow."], "caution": "Some of these results are doubtful; see the notes after them.", "values": {"magnetic_order": "antiferromagnetic", "kind_of_order_is_decided_in_this_method": true, "net_moment_μB_per_formula_unit": 0.0, "site_moments_μB": {"Tl": [0.19, -0.19], "Mn": [4.43, -4.43], "Br2": [0.04, -0.04]}, "with_spin_orbit": {"sizes_of_spin_moments_μB": {"Tl": 0.19, "Mn": 4.43}}, "without_it_on_the_same_k_points": {"sizes_of_spin_moments_μB": {"Tl": 0.19, "Mn": 4.43}}, "list_of_orders": [{"order": "the ground state's order (spins opposed in all of the Mn–Mn pairs at 5.47 Å)", "energy_meV_per_magnetic_atom": -21}, {"order": "parallel spins", "energy_meV_per_magnetic_atom": 0}, {"order": "spins opposed in 2/3 of the Mn–Mn pairs at 5.47 Å", "energy_meV_per_magnetic_atom": 9.5}]}, "structure": {"cell": {"a": 10.944}, "sites": [["Cs", "8c", 0.25, 0.25, 0.25], ["Tl", "2a", 0, 0, 0], ["Mn", "6b", 0, 0.5, 0.5], ["Br", "12d", 0.25, 0, 0.5], ["Br", "12e", 0.2653, 0, 0]], "relaxed_in": "r²SCAN+U+rVV10 (U = 1.7 eV on Mn)", "starting_structure": "a calculated one from the Alexandria database"}, "ground_state": {"method": "r²SCAN+U+rVV10", "program": "dft", "energy_above_hull_meV_per_atom": 36}, "notes_on_the_results": {"notes": ["By their coarse meshes of k-points, the list's energies can be several meV off.", "Spins are opposed in all of the Mn–Mn pairs at 5.47 Å and in none at 7.74 Å. The spins form alternating (111) layers, 3.2 Å apart. The pairs that Br bridges at over 140° are Mn–Br–Mn at 5.47 Å (180°), all opposed.", "This is the lowest state found from three collinear starts. The list's distances and energies, per Mn, are from rougher runs with fewer k-points, on the structure relaxed from parallel spins. With the full k-points, and relaxed only where that promised a gain, this state lies 21 meV per Mn below parallel spins. Relaxing this order promised next to no gain, so its structure is the one to which the parallel start relaxed. In the list, the states at 0 and +9.5 are metals.", "The electrons with a U may settle in several states, and this is the lowest that a search found in this cell.", "The ground state's band edges weren't searched for again with spin–orbit coupling, so its gap with that may be too wide."]}}